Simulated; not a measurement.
{"formula": "Ca2Pd6B", "space_group": "Fm-3m", "property": "relaxed structure and formation energy", "method": {"name": "r²SCAN", "program": "dft", "known_error": "On alloys and other crystals with few anions or none in our tests, it missed measured formation enthalpies by 0.05 eV per atom and volumes by 1.5% on average. Its competing phases and elements may have used one too. Put on one zero, their energies agreed within 0.13 meV per atom in nine of ten, but about one magnetic run in fifty ended in another state."}, "notes": ["A learned potential took the relaxation's first steps, and DFT finished it. No distortion of lower symmetry was looked for, except any that an order of spins or orbitals brings, so the crystal may be unstable against one.", "The hull is built from a list of measured and predicted phases of these elements, in the same method. Most of those were relaxed by a learned potential and then loosely by DFT, which in a few left the potential's cell as it was.", "In our tests the cohesive energies of 22 transition metals missed by 0.4 eV per atom on average, and a compound carries its elements' errors in proportion.", "The states at the Fermi level are averaged over about 0.1 eV.", "The formation energy is relative to fcc Ca, fcc Pd (ferromagnetic in r²SCAN, unlike the real metal; the moments lower that metal by about 10 meV per Pd atom) and α-rhombohedral B.", "Our list of phases has no other structure of this formula, so none was compared."], "structure": {"cell": {"a": 8.303}, "sites": [["Ca", "8c", 0.25, 0.25, 0.25], ["Pd", "24e", 0.2556, 0, 0], ["B", "4a", 0, 0, 0]], "relaxed_in": "r²SCAN", "before_relaxation": {"source": "a calculated one from the Alexandria database", "space_group": "Fm-3m", "cell": {"a": 8.388}, "sites": [["Ca", "8c", 0.25, 0.25, 0.25], ["Pd", "24e", 0.2551, 0, 0], ["B", "4a", 0, 0, 0]]}}, "values": {"formation_energy_eV_per_atom": -0.699, "energy_above_hull_meV_per_atom": 0, "cohesive_energy_eV_per_atom": 4.58, "band_gap_eV": 0.0, "states_at_fermi_level_per_eV_per_atom": 0.21, "unenhanced_sommerfeld_coefficient_mJ_per_K2_per_mol_of_atoms": 0.5, "density_g_per_cm3": 8.46, "volume_Å3_per_atom": 15.9, "magnetic_order": "none", "dimensions_of_bonding": 3, "is_polar": false, "nearest_neighbours_Å": {"Pd–B": 2.12, "Ca–Pd": 2.94}, "neighbours": {"Ca": "12 Pd at 2.94 Å [cuboctahedron]", "Pd": "1 B at 2.12 Å, 8 Pd (4 at 2.87 and 4 at 3.00 Å) and 4 Ca at 2.94 Å", "B": "6 Pd at 2.12 Å [BPd₆ octahedron]"}, "lowest_mixture_of_other_formulas": [{"formula": "CaPd4B", "space_group": "Pnma", "share_of_atoms": 0.667, "formation_energy_eV_per_atom": -0.562, "structure_is_by_analogy": true}, {"formula": "CaPd2", "space_group": "Fd-3m", "share_of_atoms": 0.333, "formation_energy_eV_per_atom": -0.716, "structure_is_from": "the Materials Project"}], "energy_above_that_mixture_meV_per_atom": -86}, "notes_on_the_results": {"notes": ["The relaxed crystal is itself among the listed phases, one from Alexandria.", "No lower state came from starting with parallel spins."]}, "run_times": {"relaxation_and_ground_state": ["The learned potential PET-MAD, first guess at the structure, which DFT may not use (9 atoms): 12 s on 4 vCPUs (AMD EPYC).", "r²SCAN single point, 5 runs (9 atoms): from 6 s (6×6×6 k-mesh, light settings) to 10 s (9×9×9 k-mesh) on 4 vCPUs (AMD EPYC), summing to 43 s.", "r²SCAN relaxation (9 atoms, 7×7×7 k-mesh, 5 steps): 18 s on 4 vCPUs (AMD EPYC).", "r²SCAN single point with band energies (9 atoms, 7×7×7 k-mesh, bands at 68 k-points): 14 s on 4 vCPUs (AMD EPYC).", "Together these used 5.8 vCPU-minutes."]}}